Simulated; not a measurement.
{"film": "amorphous Ge₂As₃Se₅", "guest": "Mg", "method": "Plane-wave PAW DFT in our DFT code, at Γ, in fixed periodic cells with one added atom of the guest. Many starts were proposed by a learned potential, and r²SCAN found every structure here, with a cutoff of 330 eV, coarse grids and a held total spin. Energies are single points at those structures, with a free spin and the program's search for lower electronic states, in r²SCAN, r²SCAN+rVV10 and PBEsol at 570 eV, and in HSE06 and DD-PBE0 at 510 eV. (The cutoffs are smooth, and the program's warnings quote their upper ends, 10% higher.) Another method may prefer another site, spin or path than r²SCAN's. DD-PBE0 is PBE0 with 1/ε∞ of exact exchange, here 0.14. A full shell with a wide gap was tested for a magnetic state only in r²SCAN. There is no spin–orbit coupling, and no thermal or zero-point term. A cell's highest filled and lowest empty Kohn–Sham levels are given where they lie at the guest, shifted for its images, which can put them outside the gap.", "cells": "The film is modelled by 6 periodic cells, with no surface, which were chosen from 10 for a low energy and a wide gap. First a learned NEP potential quenched them from the melt at a median rate of about 0.5 K/ps under 0.3 GPa, and the learned PET-MAD-S 1.6 annealed those. r²SCAN, in an earlier build of our DFT code, then aged each by keeping whichever of over 100 local disturbances lowered it, and r²SCAN+rVV10 relaxed it to zero stress. This record uses 2 of them.", "check_against_measurements": "We found no measured energy of solution or charge level to check these against. In As₂Se₃, cells with Cu, Ag or Au are stablest at −1 at mid-gap, while tracers of all three drift as about +1 in the real glass. In HSE06, +1 lies under 0.1 eV higher (4% of the gap or less). The guest's Bader charge is nearly the same at both, so the glass holds the two further electrons. Ten ions' bonds in silica, two silicate glasses and As₂Se₃ were a mean of 3.7% from those in X-ray absorption, and mostly too long, which missed our mark of 3%. The measured ions have compensating charges nearby, which these lack, and six are in a glass of another composition.", "known_errors": "Cells scatter by a median 0.14 eV, and in 10 trials another seed's first search moved the stablest energy by a mean of 0.15 eV (each about 6% of a typical one), and at worst by 0.65 eV. In cells four times as large, 9 energies at charge +1 moved by a mean of 0.02 eV (about 1%), 16 at +2 by 0.10 eV (2%), and 10 at higher charges by 0.25 eV (5%), and at worst by 0.53 eV. About a tenth of charged sites have a potential that is centred away from the guest, and can be further off. VASP's r²SCAN, at the same structures, differed from 21 energies of solution by a mean of 0.04 eV (1.5%). A search twice as hard found a site over 0.1 eV lower for 16 of 81 charges, and ended that much higher for 3. Real films have rarer and deeper sites, and other defects, than a few small cells do, and their density may differ.", "film_alone": {"atoms_in_a_cell": {"As": 30, "Ge": 20, "Se": 50}, "density_g_per_cm3": 4.48, "r²SCAN_permittivity_at_Γ_as_a_median_of_three_cells": {"static": 9.21, "optical": 6.99}, "gap_at_Γ_eV": {"r²SCAN": 1.32, "r²SCAN+rVV10": 1.31, "PBEsol": 1.06, "HSE06": 1.78, "DD-PBE0": 1.85}, "flaws_summed_over_these_cells": {"As with 4 bonds": 1, "Ge with 3 bonds": 2, "Ge with 2 bonds": 2, "Se with 3 bonds": 3, "Se with 1 bonds": 2}}, "definitions": "An energy of solution is that of moving one atom from its own crystal (hcp Mg, relaxed in each semilocal method on a dense mesh), or from the vacuum, to the lowest site found in a cell. Any electrons go to or from the middle of that method's gap. A real contact sets another Fermi level, and each eV higher adds the charge × 1 eV, so a negative energy needn't mean that the metal dissolves. A charge is the whole cell's, and needn't be the guest's oxidation state. Its images are corrected by Kumagai and Oba's scheme. Charges from 0 to +2 were tried. A learned potential relaxed over 100 starts in a cell, in its voids and its bonds, and at each charge r²SCAN relaxed the lowest few and some others. The guest replaces no atom, so a slow reaction with the film could end lower. A charge has values only if r²SCAN leaves no loose electron, hole or spin in the film in at least half of the cells, though the film's own bonds may take up or give a pair of electrons. A level under 0 or over the gap lies in a band. Two of the film's atoms count as bonded up to 0.33 Å over their covalent radii's sum, unless both are Si, Ge, B or P and they share two or more N, O or C neighbours. A bond is listed as broken or made only if their distance also changes by over 0.5 Å, and a metal's contacts with metals, Si or Ge aren't listed.", "stablest_charge_at_mid-gap": {"r²SCAN": "0", "r²SCAN+rVV10": "0", "PBEsol": "0", "HSE06": "0", "DD-PBE0": "0"}, "its_mean_energy_of_solution_eV": {"from_its_crystal": {"r²SCAN": -1.74, "r²SCAN+rVV10": -1.85, "PBEsol": -1.7}, "from_the_free_atom": {"r²SCAN": -3.45, "r²SCAN+rVV10": -3.67, "PBEsol": -3.41, "HSE06": -3.07, "DD-PBE0": -3.05}}, "mean_charge_levels_over_the_valence_edge_eV": {"r²SCAN": {"+2/0": 0.3}, "r²SCAN+rVV10": {"+2/0": 0.28}, "PBEsol": {"+2/0": 0.22}, "HSE06": {"+2/0": 0.62}, "DD-PBE0": {"+2/0": 0.61}}, "methods_agree_on": {"the_stablest_charge": true, "the_sign_from_its_crystal": true, "the_sign_from_the_free_atom": true}, "by_charge": {"0": {"mean_from_its_crystal_eV": {"r²SCAN": -1.74, "r²SCAN+rVV10": -1.85, "PBEsol": -1.7}, "mean_from_the_free_atom_eV": {"r²SCAN": -3.45, "r²SCAN+rVV10": -3.67, "PBEsol": -3.41, "HSE06": -3.07, "DD-PBE0": -3.05}, "r²SCAN_lowest_sites": {"cell 1": {"from_its_crystal_eV": -1.84, "film's_bonds_changed": {"broken": {"Ge–Se": 1}}, "neighbours_Å": "Se 2.55, Se 2.57, Se 2.73, Se 2.80, Se 2.82", "guest's_Bader_charge_e": 1.65, "cell's_moment_μB": 0, "atoms_within_3.6_Å_of_the_guest_xyz": "Se -2.33 -0.68 -0.79; Se 1.41 -1.96 0.89; Se 1.85 1.26 -1.56; Se -0.16 2.66 0.85; Se -1.06 -0.03 2.61; Ge -3.02 0.18 1.24"}, "cell 2": {"from_its_crystal_eV": -1.63, "film's_bonds_changed": {"broken": {"Se–Se": 1}, "made": {"As–Se": 1}}, "neighbours_Å": "Se 2.54, Se 2.68, Se 2.71, Se 2.77, Se 2.81", "guest's_Bader_charge_e": 1.65, "cell's_moment_μB": 0, "atoms_within_3.6_Å_of_the_guest_xyz": "Se 1.32 -2.08 -0.62; Se -1.20 -0.20 -2.39; Se -1.32 -1.01 2.15; Se 2.17 0.99 1.42; Se -0.99 2.54 0.66; As 0.23 -2.18 -2.67; As 2.11 1.31 -2.55"}}}, "+2": {"mean_from_its_crystal_eV": {"r²SCAN": -1.01, "r²SCAN+rVV10": -1.12, "PBEsol": -1.08}, "mean_from_the_free_atom_eV": {"r²SCAN": -2.72, "r²SCAN+rVV10": -2.93, "PBEsol": -2.8, "HSE06": -2.54, "DD-PBE0": -2.42}, "r²SCAN_lowest_sites": {"cell 1": {"from_its_crystal_eV": -1.22, "charge_correction_in_that_eV": 0.57, "film's_bonds_changed": "none", "neighbours_Å": "Se 2.58, Se 2.63, Se 2.65, Se 2.71", "guest's_Bader_charge_e": 1.65, "cell's_moment_μB": 0, "atoms_within_3.6_Å_of_the_guest_xyz": "Se 0.45 2.21 1.26; Se 1.64 0.73 -1.92; Se -1.81 0.72 -1.80; Se 1.39 -1.72 1.56; Ge -2.26 0.13 2.72"}, "cell 2": {"from_its_crystal_eV": -0.8, "charge_correction_in_that_eV": 0.6, "film's_bonds_changed": {"broken": {"As–As": 1, "As–Se": 1, "Ge–Se": 2}, "made": {"As–Se": 2, "As–Ge": 1, "Ge–Se": 1}}, "neighbours_Å": "Se 2.59, Se 2.62, As 2.75, Se 2.75, Se 3.02", "guest's_Bader_charge_e": 1.64, "cell's_moment_μB": 0, "atoms_within_3.6_Å_of_the_guest_xyz": "Se 1.49 -1.24 1.72; Se 1.76 0.63 -1.84; As -1.49 -2.23 -0.58; Se -2.06 1.77 -0.42; Se 1.04 2.43 1.46; Ge -0.46 3.50 -0.01"}}}}, "charges_with_no_value": {"+1": "In r²SCAN much of the spin lies in the film, away from the guest, in most or all of the cells."}, "doubts": ["Some of these results are doubtful; see the notes after them."], "notes_on_the_results": {"doubts": ["No lower charge than the stablest was tried.", "At charge 0 in cell 1, the guest binds to or undoes a flaw of the cell's own (Ge with 2 bonds), which may hold some of the charge, and may be rarer in a real film.", "At charge +2 in cell 1, the guest binds to or undoes a flaw of the cell's own (Se with 1 bonds), which may hold some of the charge, and may be rarer in a real film.", "At charge +2 in cell 2, the guest binds to or undoes a flaw of the cell's own (Ge with 3 bonds, Se with 1 bonds, Se with 3 bonds), which may hold some of the charge, and may be rarer in a real film.", "At charge +2 in cell 2, the film ends 0.06 eV lower in r²SCAN once the guest is taken out again, and that gain isn't counted."]}, "run_times": ["the guest's starting places, by geometry alone, 2 runs: 9 to 10 s each on 4 vCPUs (AMD EPYC 9755).", "relaxations with a learned potential, and not DFT, 12 runs (101 atoms): 3 to 14 s each on one shared H100.", "relaxations at each charge, in r²SCAN at the searches' cutoff, in our DFT code, 2 runs (101 atoms): 87 to 89 s each on one H100.", "single points in r²SCAN, then r²SCAN+rVV10, then PBEsol, with the search for lower states, in our DFT code, 6 runs (100 to 101 atoms): 223 to 940 s each on 8 vCPUs (AMD EPYC, AMD EPYC 9755, Intel Xeon).", "single points in HSE06, then DD-PBE0, with the search for lower states, in our DFT code, 2 runs (100 atoms): 1,172 to 3,849 s each on 16 vCPUs (AMD EPYC, Intel Xeon).", "single points in HSE06, then DD-PBE0, with the search for lower states, in our DFT code, 4 runs (101 atoms): 45 to 50 s each on one H100.", "relaxations of the film with the guest taken out, in r²SCAN at the searches' cutoff, in our DFT code, 2 runs (100 atoms): 853 to 1,116 s each on 4 vCPUs (AMD EPYC 9755).", "relaxations at each charge, in r²SCAN at the searches' cutoff, in our DFT code (101 atoms): 158 s on 4 vCPUs (AMD EPYC 9755).", "single points in r²SCAN, with the search for lower states, in our DFT code (100 atoms): 162 s on 8 vCPUs (AMD EPYC 9755).", "the free atom in r²SCAN, in our DFT code (1 atoms): 39 s on 8 vCPUs (AMD EPYC).", "the free atom in r²SCAN+rVV10, in our DFT code (1 atoms): 51 s on 8 vCPUs (AMD EPYC).", "the free atom in PBEsol, in our DFT code (1 atoms): 7 s on 8 vCPUs (AMD EPYC).", "the free atom in HSE06, in our DFT code (1 atoms): 27 s on 8 vCPUs (AMD EPYC).", "the free atom in DD-PBE0, in our DFT code (1 atoms): 75 s on 8 vCPUs (AMD EPYC 9755).", "the guest's own crystal, relaxed in r²SCAN, in our DFT code (2 atoms): 18 s on 8 vCPUs (AMD EPYC).", "the guest's own crystal, relaxed in r²SCAN+rVV10, in our DFT code (2 atoms): 13 s on 8 vCPUs (AMD EPYC).", "the guest's own crystal, relaxed in PBEsol, in our DFT code (2 atoms): 9 s on 8 vCPUs (AMD EPYC)."]}